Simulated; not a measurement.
{"formula": "Cs2CaSnF6", "space_group": "Fm-3m", "property": "Mössbauer parameters", "of": {"nucleus": "119Sn"}, "method": {"name": "r²SCAN", "program": "dft", "known_error": "In our tests its isomer shifts missed 27 measured ones by 0.12 mm/s on average, and its splittings were typically a quarter off, and too large for tin(II)."}, "notes": ["The parameters are for atoms at rest. Velocities are for the γ ray of 23.87 keV.", "The isomer shift is against CaSnO₃ or SnO₂, from the density at the nucleus by a straight line that is fitted to the measured shifts of 27 sites. How well it ranks similar crystals hasn't been tested.", "The values leave out spin–orbit coupling.", "The remaining notes are on the crystal's structure and ground state.", "The gap of a halide in r²SCAN is typically 25 to 35% too narrow, by our tests."], "values": {"sites": {"Sn": {"isomer_shift_mm_per_s": 4.53, "quadrupole_splitting_mm_per_s": 0}}}, "structure": {"cell": {"a": 9.258}, "sites": [["Cs", "8c", 0.25, 0.25, 0.25], ["Ca", "4a", 0, 0, 0], ["Sn", "4b", 0.5, 0.5, 0.5], ["F", "24e", 0.2428, 0, 0]], "relaxed_in": "r²SCAN", "starting_structure": "a calculated one from the Open Quantum Materials Database"}, "ground_state": {"method": "r²SCAN", "program": "dft", "energy_above_hull_meV_per_atom": 74, "magnetic_order": "none"}, "notes_on_the_results": {"notes": ["By Löwdin's projections, Sn's valence shell holds 1.78 s and 0.95 p electrons. These counts move charge from anions to cations, so they compare only between sites with like neighbours, and to about 0.03 electron. In a few test crystals an s electron was worth about +3.6 mm/s of shift, and a p electron −0.4."]}, "run_times": {"this_property": ["r²SCAN single point with electric field gradients (10 atoms, 6×6×6 k-mesh): 12 s on 4 vCPUs (Intel Xeon).", "r²SCAN single point (10 atoms, 6×6×6 k-mesh): 9 s on 4 vCPUs (Intel Xeon).", "Together these used 84 vCPU-seconds."]}}